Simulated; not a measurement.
{"formula": "BaCa3Br8", "space_group": "R-3m", "property": "band gap", "method": {"name": "HSE06, without phonons or spin–orbit coupling, but for the values that name the coupling", "program": "dft"}, "structure": {"cell": {"a": 8.888, "c": 18.069}, "sites": [["Ba", "3a", 0, 0, 0], ["Ca", "9e", 0.5, 0, 0], ["Br", "6c", 0, 0, 0.248], ["Br", "18h", 0.1526, 0.8474, 0.5829]], "relaxed_in": "r²SCAN+rVV10", "starting_structure": "a calculated one from the Alexandria database"}, "values": {"band_gap_eV": 5.49, "gap_type": "direct", "valence_top_at": "Γ", "conduction_bottom_at": "Γ", "least_direct_gap_eV": 5.49, "band_gap_with_spin_orbit_eV": 5.41}, "ground_state": {"method": "r²SCAN+rVV10", "program": "dft", "energy_above_hull_meV_per_atom": 55, "band_gap_eV": 4.74, "magnetic_order": "none"}, "notes_on_the_results": {"notes": ["The gap with spin–orbit coupling is HSE06's, less the 0.08 eV that the coupling takes from the gap in r²SCAN on this structure."], "on_the_method": {"known_error": "In our tests on ten ionic halides to which it gave 4 to 6 eV, HSE06 was 1.1 to 2.6 eV narrower than the measured band gap."}}, "run_times": {"this_property": ["HSE06 single point with band energies (12 atoms, 16 k-points, bands at 2 k-points): 15 s on 16 vCPUs (Intel Xeon).", "r²SCAN single point, 2 runs (12 atoms): 10 s (3×3×3 k-mesh) and 19 s (98 k-points) on 4 vCPUs (Intel Xeon).", "r²SCAN single point with band energies, 2 runs (12 atoms, 3×3×3 k-mesh): 11 s (bands at 3 k-points) and 27 s (bands at 42 k-points) on 4 vCPUs (Intel Xeon).", "r²SCAN+SOC single point with band energies (12 atoms, 3×3×3 k-mesh, with a search for the band edges over many further k-points): 6 s on 16 vCPUs (AMD EPYC).", "Together these used 10 vCPU-minutes.", "Of these, the runs added for a study of the band edges with spin–orbit coupling (methods run: r²SCAN, r²SCAN+SOC) used 6.1 vCPU-minutes.", "A calculation may also rest on runs that weren't added for it."]}}